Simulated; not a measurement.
{"formula": "Cs2B12I12", "space_group": "R-3", "property": "band gap under pressure", "method": {"name": "r²SCAN+rVV10, from cells of slightly less and more volume with the shape and atoms relaxed, at 0 K", "program": "dft", "known_error": "In our tests of r²SCAN on nine mostly stiff crystals without moments, the gap's dE/d ln V was on average 1.0 eV from the measured one and its dE/dP 7 meV per GPa, though a soft crystal's error per GPa can be many times that."}, "notes": ["The slopes leave out spin–orbit coupling, which can change them.", "The remaining notes are on the crystal's structure and ground state.", "The gap in r²SCAN+rVV10 is typically 20 to 30% too narrow, by our tests.", "With spin–orbit coupling a gap in r²SCAN+rVV10 is usually too narrow, so it needn't be nearer the real one than the gap without."], "caution": "Some of these results are doubtful; see the notes after them.", "values": {"gap_slope_with_pressure_meV_per_GPa": -16.1, "gap_slope_with_log_volume_eV": 0.17, "least_direct_gap_slope_with_log_volume_eV": 0.02, "hydrostatic_bulk_modulus_GPa": 10.5}, "structure": {"cell": {"a": 10.412, "c": 49.985}, "sites": [["Cs", "6c", 0, 0, 0.1263], ["Cs", "6c", 0, 0, 0.2879], ["B", "18f", 0.0233, 0.1088, 0.527], ["B", "18f", 0.0385, 0.1755, 0.4935], ["B", "18f", 0.0348, 0.9229, 0.9731], ["B", "18f", 0.0562, 0.8748, 0.0064], ["I", "18f", 0.0224, 0.7546, 0.1831], ["I", "18f", 0.0488, 0.2458, 0.5616], ["I", "18f", 0.0472, 0.2557, 0.6509], ["I", "18f", 0.0765, 0.8236, 0.9384]], "relaxed_in": "r²SCAN+rVV10", "starting_structure": "a calculated one from the Materials Project"}, "ground_state": {"method": "r²SCAN+rVV10", "program": "dft", "energy_above_hull_meV_per_atom": 0, "band_gap_eV": 2.01, "band_gap_with_spin_orbit_eV": 1.87, "magnetic_order": "none"}, "notes_on_the_results": {"notes": ["With 2% less and more volume (steps of 0.02 in ln V), and the shape and atoms relaxed, the pressure changes by +0.23 and −0.19 GPa, which is a bulk modulus of 10.5 GPa. Each 1% of volume changes a by 0.25% and c by 0.49%.", "The r²SCAN+rVV10 gap changes by −4 meV when squeezed and by +3 meV when stretched, so dE/d ln V is 0.17 eV and dE/dP is −16.1 meV per GPa.", "The least direct gap changes by −1 meV when squeezed and by −1 meV when stretched, so its dE/d ln V is 0.02 eV and its dE/dP is −2.1 meV per GPa. The two sides differ, so that slope is rough.", "A slope of under 1 eV in the volume is within the method's error, so even its sign is unsure.", "The remaining notes are on the crystal's structure and ground state.", "The ground state's band edges weren't searched for again with spin–orbit coupling, so its gap with that may be too wide."]}, "run_times": {"this_property": ["r²SCAN+rVV10 relaxation in a fixed cell, 7 runs (52 atoms, 32 k-points): from 40 s (2 steps) to 89 s (3 steps) on 16 vCPUs, summing to 7.0 min.", "r²SCAN+rVV10 single point with band energies, 3 runs (52 atoms, 16 k-points, bands at 9 k-points): 24 to 40 s each on 16 vCPUs (Intel Xeon), summing to 97 s.", "Together these used 2.3 vCPU-hours."]}}